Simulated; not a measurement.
{"formula": "Sn6TeSe3S2", "space_group": "C2/m", "property": "Mössbauer parameters", "of": {"nucleus": "119Sn"}, "method": {"name": "r²SCAN+rVV10", "program": "dft", "known_error": "These runs use's own PAW data, which differ from the ground state's."}, "notes": ["The parameters are for atoms at rest. Velocities are for the γ ray of 23.87 keV. The splitting has the sign of eQVzz, for the excited level's tabulated quadrupole moment Q of −132 mb (Stone, IAEA, INDC(NDS)-0833, 2021). A site's number counts its element's sites in the structure's order.", "The isomer shift is against CaSnO₃ or SnO₂, from the density at the nucleus by a straight line that is fitted to the measured shifts of 27 sites. How well it ranks similar crystals hasn't been tested.", "Spin–orbit coupling is left out, which can move the gradients at and beside Sn and Te. In our tests it moved some heavy elements' by next to nothing, and Bi's in Bi₂Se₃ by over half."], "caution": "The crystal's structure or ground state is in some doubt; see the notes after the results.", "structure": {"cell": {"a": 17.754, "b": 4.16, "c": 8.894, "beta": 96.7}, "sites": [["Sn", "4i", 0.177, 0, 0.5768], ["Sn", "4i", 0.1784, 0, 0.0813], ["Sn", "4i", 0.4934, 0, 0.7347], ["Te", "2a", 0, 0, 0], ["Se", "2c", 0, 0, 0.5], ["Se", "4i", 0.3427, 0, 0.229], ["S", "4i", 0.3319, 0, 0.7349]], "relaxed_in": "r²SCAN+rVV10", "starting_structure": "a calculated one from the Alexandria database"}, "values": {"sites": {"Sn1": {"isomer_shift_mm_per_s": 3.43, "quadrupole_splitting_mm_per_s": -1.15, "Vzz_1e21_V_per_m2": 12.8, "asymmetry": 0.75, "Vzz_axis": "towards a neighbouring S"}, "Sn2": {"isomer_shift_mm_per_s": 3.4, "quadrupole_splitting_mm_per_s": 0.59, "Vzz_1e21_V_per_m2": -6.54, "asymmetry": 0.73, "Vzz_axis": "at 52° to its shortest bond (to S)"}, "Sn3": {"isomer_shift_mm_per_s": 3.61, "quadrupole_splitting_mm_per_s": -0.33, "Vzz_1e21_V_per_m2": 3.95, "asymmetry": 0.0, "Vzz_axis": "towards a neighbouring Se"}}, "mean_isomer_shift_mm_per_s": 3.48}, "ground_state": {"method": "r²SCAN+rVV10", "program": "dft", "energy_above_hull_meV_per_atom": 65, "magnetic_order": "none"}, "notes_on_the_results": {"notes": ["By Löwdin's projections in the DFT code, Sn1's valence shell holds 1.83 s and 1.79 p electrons, of which the p orbital along the axis of Vzz holds 0.54 electrons, and the two across it 0.63 each on average; Sn2's valence shell holds 1.82 s and 1.81 p electrons, of which the p orbital along the axis of Vzz holds 0.65 electrons, and the two across it 0.58 each on average; Sn3's valence shell holds 1.87 s and 1.82 p electrons, of which the p orbital along the axis of Vzz holds 0.57 electrons, and the two across it 0.63 each on average. These counts move charge from anions to cations, so they compare only between sites with like neighbours, and to about 0.03 electron. In our tests an imbalance of under 0.2 electron followed the gradient poorly. In a few test crystals an s electron was worth about +3.6 mm/s of shift, and a p electron −0.4.", "The remaining notes are on the crystal's structure and ground state.", "The crystal's relaxation moved far from the starting structure."]}, "run_times": {"this_property": ["r²SCAN+rVV10 single point with electric field gradients (12 atoms, 576 k-points): 2.9 min on 4 vCPUs (Intel Xeon).", "r²SCAN+rVV10 single point with electric field gradients on a coarser k-mesh as a check (12 atoms, 288 k-points): 51 s on 4 vCPUs (Intel Xeon).", "r²SCAN+rVV10 single point (12 atoms, 144 k-points): 16 s on 16 vCPUs (AMD EPYC).", "Together these used 19 vCPU-minutes."]}}